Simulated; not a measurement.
{"step": "SiIOCH(CH3)2* → CH3CH(CH3)O* + SiI*", "face": "C49-TiSi₂(021)", "about": "Part of a network of reactions for the thermal atomic layer deposition of TiSi2 on itself. The slab was cut from the crystal at rev-vdW-DF2's lattice (a = 3.537, b = 13.585, c = 3.572 Å), and is 8.6 Å thick, with its lowest 56% of atoms held and Si outermost. In rev-vdW-DF2 it had the lowest surface energy, by only 0.1%, of 34 endings of 9 low-index faces that aren't polar, each in its smallest cell, at chemical potentials midway between those of the film's equilibria with its two neighbouring solids. In rev-vdW-DF2's tests of this slab with Cl, CO and an adatom, a finer k-mesh than the energies' moved an energy of adsorption by up to 0.010 eV (0.7%), a wider cell (where the site was the same) by 0.01 eV (0.8%), and more held layers by 0.04 eV (3.3%), where the percentages are of those energies' mean size. By rev-vdW-DF2's static energies this ending would take up more Si even at the film's Si-poor limit, so a lone fragment here binds to a face that would probably be partly covered. The solid TiSi2 of a cycle's reactions is the usual form, against which this one's static energy is -0.015 eV an atom in rev-vdW-DF2. The film is taken to be this form of the crystal, though it may grow in another, or be amorphous.", "method": "Plane-wave PAW DFT in our DFT code. rev-vdW-DF2 made the structures and vibrations, from starts that learned potentials proposed, and r²SCAN+rVV10, optB88-vdW and RPBE are single points on those structures. optB88-vdW is close kin to rev-vdW-DF2, so their agreement shows little, and RPBE has no dispersion, so it binds large fragments too weakly. A star marks what is adsorbed. Each fragment is alone in its cell on a clean face, where a film that grows is crowded and rough. Energies are electronic, with no zero-point energy unless they say so. The slab is Ti30Si60, with its lowest 50 atoms held, in a cell of 1.36 nm² by 25 Å, with a dipole correction. Its k-mesh is 2×2 shifted for structures and 3×3 for energies, which are extrapolated from a Gaussian smearing of 0.2 eV. Each energy had a search for lower electronic states. rev-vdW-DF2's also tested for a magnet, and the other methods have spin only where it found one. Wavenumbers are with the slab held still, so by the reduced mass the stretch of a bond to one of its atoms is too low, by up to about half where that atom is much the lighter. Reactants and products are each at their lowest found, and apart, from runs that aren't among those timed here. Atoms count as bonded within 1.22 times the sum of their covalent radii plus 0.1 Å, and hollows of different stacking aren't told apart.", "search": "The learned potential PET-MAD began 18 scans and 40 guesses with the bonds half made, and refined the lowest, which it also tried at 24 other places. Another learned potential climbed from 32 copies of the lowest tops. DFT tried 3 of the lowest paths, and a lower one may exist. Moves between sites and conformers are taken to be faster than the step. One calculator jumped between all these structures, which is the likely cause of any warning on its trajectory's energy.", "known_errors": ["Against 15 barriers of small molecules on Ru, Rh, Ir and NiAl, derived from measurements (three are those of functionals that match molecular beams, one of them RPBE), the mean absolute error was 0.41 eV (46% of the mean size) in rev-vdW-DF2, 0.50 (55%) in r²SCAN+rVV10, 0.35 (39%) in optB88-vdW and 0.16 (18%) in RPBE. On average rev-vdW-DF2 put the 7 from the gas 0.56 eV (77%) too low, the 5 splittings on the surface 0.29 eV (31%) too low and the 3 recombinations 0.28 eV (22%) too high. In rev-vdW-DF2, 29 differences between them of over 0.2 eV (0.87 on average) were 58% off, and 86% had the right sign. So rev-vdW-DF2 missed our pass mark (0.2 eV and 25%, with differences under 50% off and 85% right in sign). RPBE met it. Trends between faces are barely tested. No measured case had a halogen, a precursor or a large ligand, or was on Mo or a silicide.", "A random 162 steps were searched again on PET-MAD alone, about three times as hard and from another seed. In rev-vdW-DF2 its top was over 0.1 eV lower (about 14% of a typical barrier) in 24, and that much higher in 11. Only 10 of the lower ones were converged saddles that lead to the products, and those were at most 0.5 eV lower.", "As a test of the program alone, VASP made r²SCAN+rVV10 single points on the same structures for 1099 steps of smaller fragments without spin. Its barriers differed from our DFT code's by a mean 0.004 eV (0.6% of their mean size), and by at most 0.03."], "outcome": "The top is a saddle that was converged on DFT's forces, with a negative curvature along its mode. DFT relaxations from its two sides gave the structures before and after it. Those could stop at 0.05 eV/Å, so either may be a shelf and no true minimum.", "top_above_the_reactants_eV": {"rev-vdW-DF2": 0.38, "r²SCAN+rVV10": 0.45, "optB88-vdW": 0.41, "RPBE": 0.59, "range": "0.21 eV, 46% of their mean size (0.07 eV without RPBE)"}, "reaction_energy_eV": {"rev-vdW-DF2": -0.72, "r²SCAN+rVV10": -0.73, "optB88-vdW": -0.62, "RPBE": -0.49, "range": "0.24 eV, 38% of their mean size (0.11 eV without RPBE)", "signs": "agree"}, "rates": {"about": "By transition-state theory, at kT/h over the highest in free energy of the top and the two sides, with no tunnelling, diffusion or count of equivalent paths. Where two fragments meet, a constant is per site, and is to be multiplied by both coverages. The adsorbate's atoms vibrate harmonically on a rigid slab, with imaginary modes and those under 50 cm⁻¹ raised to that, which understates the entropy of what is loosely bound.", "°C": [200, 300, 400], "forward": {"rev-vdW-DF2_zero_point_change_to_the_top_eV": -0.03, "rev-vdW-DF2_prefactor_over_the_top_at_300_°C_per_s": "2.0e+12", "log10_rate_constant_per_s": {"rev-vdW-DF2": [8.6, 9.3, 9.7], "r²SCAN+rVV10": [7.7, 8.6, 9.1], "optB88-vdW": [8.2, 8.9, 9.4], "RPBE": [6.3, 7.4, 8.1], "range": [2.3, 1.9, 1.6], "range_without_RPBE": [0.9, 0.7, 0.6]}}, "backward": {"rev-vdW-DF2_zero_point_change_to_the_top_eV": -0.02, "rev-vdW-DF2_prefactor_over_the_top_at_300_°C_per_s": "3.9e+12", "log10_rate_constant_per_s": {"rev-vdW-DF2": [1.1, 3.1, 4.6], "r²SCAN+rVV10": [0.1, 2.3, 3.8], "optB88-vdW": [1.7, 3.6, 5.0], "RPBE": [1.3, 3.2, 4.7], "range": [1.6, 1.3, 1.2], "range_without_RPBE": [1.6, 1.3, 1.2]}}}, "in_rev-vdW-DF2": {"apart": {"SiIOCH(CH3)2*": "Si to 2 Si", "CH3CH(CH3)O*": "O to 1 Si and 1 Ti", "SiI*": "Si to 4 Si and 2 Ti"}, "along_the_path": {"before": {"eV_against_the_top_on_the_structures_mesh": -0.15, "parting_O11–Si12_Å": 1.81, "bonded": "O to 1 Si; Si to 3 Si and 1 Ti"}, "top": {"eV_against_the_top_on_the_structures_mesh": 0.0, "parting_O11–Si12_Å": 2.26, "bonded": "O to 1 Si; Si to 3 Si and 1 Ti"}, "after": {"eV_against_the_top_on_the_structures_mesh": -0.95, "parting_O11–Si12_Å": 4.17, "bonded": "O to 1 Si and 1 Ti; Si to 2 Si and 2 Ti"}}, "at_the_top": {"bonds_to_the_slab_Å": {"O11–Si(s)": [1.73], "Si12–Si(s)": [2.33, 2.63, 2.89], "Si12–Ti(s)": [2.47]}, "own_bonds_Å": {"C1–C5": 1.52, "C5–C7": 1.52, "C5–O11": 1.48, "O11–Si12": 2.26, "Si12–I13": 2.48}, "bader_charge_e": -0.76, "bader_charges_e": {"C1": 0.03, "C5": 0.41, "C7": 0.02, "O11": -1.34, "Si12": 0.49, "I13": -0.41}, "work_function_eV": {"clean": 4.95, "with_it": 4.46}, "d_band_centre_of_the_bonded_atoms_when_clean_eV": 1.01, "largest_move_of_a_slab_atom_Å": 0.24, "wavenumbers_cm-1": "160i 24 35 37 75 90 106 113 168 216 234 249 284 397 407 419 585 806 886 906 916 1075 1126 1160 1314 1320 1352 1368 1425 1429 1439 1451 2863 2941 2945 3010 3012 3016 3022", "structure_Å": "C1 0.00 0.00 3.10; H2 -0.94 -0.15 3.66; H3 0.19 -0.89 2.48; H4 0.83 0.09 3.82; C5 -0.09 1.25 2.25; H6 0.84 1.36 1.66; C7 -0.35 2.52 3.03; H8 0.50 2.72 3.70; H9 -1.26 2.43 3.64; H10 -0.47 3.38 2.35; O11 -1.17 1.07 1.26; Si12 -3.41 1.29 0.98; I13 -4.13 1.09 3.34; Si(s) -0.95 0.65 -0.40; Ti(s) -3.38 0.46 -1.35; Si(s) -3.49 3.27 -0.25; Si(s) -5.72 0.45 0.05"}}, "run_times": ["a search for a fragment's poses with the learned potential PET-MAD (103 atoms): 1,239 s on 16 vCPUs (Intel Xeon).", "a search for a step's saddles with the learned potential PET-MAD (103 atoms): 1,167 s on 16 vCPUs (Intel Xeon).", "rev-vdW-DF2 search for a saddle and its ends in our DFT code, with the learned potential PET-MAD choosing the steps (103 atoms): 1,667 s on 16 vCPUs (Intel Xeon).", "rev-vdW-DF2 relaxation of a slab in our DFT code (90 atoms): 52 s on 16 vCPUs (Intel Xeon).", "rev-vdW-DF2 single point on a slab in our DFT code, with a search for lower electronic states, 3 runs (90 to 103 atoms): 31 to 380 s each on 16 vCPUs (AMD EPYC, Intel Xeon).", "r²SCAN+rVV10 single point on a slab in our DFT code, with a search for lower electronic states, 2 runs (90 to 103 atoms): 119 to 255 s each on 16 vCPUs (AMD EPYC).", "optB88-vdW single point on a slab in our DFT code, with a search for lower electronic states, 2 runs (90 to 103 atoms): 33 to 60 s each on 16 vCPUs (AMD EPYC).", "RPBE single point on a slab in our DFT code, with a search for lower electronic states, 2 runs (90 to 103 atoms): 44 to 56 s each on 16 vCPUs (AMD EPYC, Intel Xeon).", "searches for saddles and their ends with a learned potential, and not DFT (103 atoms): 20 s on one shared H100.", "rev-vdW-DF2 force constants of an adsorbate by finite differences in our DFT code, 3 runs (103 atoms): 352 to 595 s each on 16 vCPUs (AMD EPYC, Intel Xeon)."]}